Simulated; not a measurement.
{"formula": "BiMgVO5", "space_group": "P2_1/c", "property": "point defect", "of": {"defect": "O vacancy", "site": ["O", "4e", 0.2373, 0.0261, 0.9837]}, "method": {"name": "HSE06 supercell at one k-point, with the atoms held where r²SCAN left them after a search in PBEsol, and corrected for its size", "program": "VASP 6.6.1, with our DFT code for the band gap and the permittivities, and pydefect 0.10.1 for the correction", "known_error": "Seven anion vacancies' levels were 0.5 eV from measured ones on average."}, "notes": ["Charges from +2 to 0 were calculated, in a supercell of 96 atoms whose images lie 10.4 Å apart. There, at one mean-value k-point, away from Γ, VASP relaxed eight defect structures with PBEsol, and then, with r²SCAN, the best at each charge that the defect held. A relaxation stops, often at its first step in the second functional, once it is predicted to gain under 4 meV more in the first or 8 meV in the second, and that gain is counted. One that runs out of steps may have up to 50 meV left. The size correction (after Kumagai and Oba) uses a static permittivity of 9 to 22 by axis. Of three sites it is on the one that is lowest at a charge of +2, by 0.21 and 0.78 eV in PBEsol. Its other charges were started only there, and on another site its levels may differ. Of the five sites that O has, only three were calculated.", "In such a compound of Bi and V, HSE06's gap may be too wide as well as too narrow, and the levels' depths err with it.", "The remaining notes are on the crystal's structure and ground state.", "With spin–orbit coupling a gap in r²SCAN is usually too narrow, so it needn't be nearer the real one than the gap without."], "caution": "Some of these results are doubtful; see the notes after them.", "values": {"host_band_gap_eV": 4.4, "stable_charges": [2, 0], "further_charges_may_be_stable": true, "transition_levels": [{"charges": "+2/0", "above_valence_band_eV": 2.72, "below_conduction_band_eV": 1.67}]}, "structure": {"cell": {"a": 5.31, "b": 11.605, "c": 7.847, "beta": 113.03}, "sites": [["Bi", "4e", 0.0656, 0.0947, 0.1796], ["Mg", "4e", 0.4491, 0.079, 0.8236], ["V", "4e", 0.1897, 0.6492, 0.9732], ["O", "4e", 0.1493, 0.1729, 0.6311], ["O", "4e", 0.2373, 0.0261, 0.9837], ["O", "4e", 0.2569, 0.5731, 0.1741], ["O", "4e", 0.2958, 0.5699, 0.8261], ["O", "4e", 0.3261, 0.7145, 0.5155]], "relaxed_in": "r²SCAN", "starting_structure": "a calculated one from the Materials Project"}, "ground_state": {"method": "r²SCAN", "program": "our DFT code", "energy_above_hull_meV_per_atom": 0, "magnetic_order": "none"}, "notes_on_the_results": {"notes": ["VASP then ran HSE06 on three of the defect's structures and on the perfect cell, with the atoms held. Those are the states that were stable in r²SCAN or might become so, and the hybrid hasn't tested any other charge. The valence-band top is the perfect cell's highest level, moved by r²SCAN's step from its k-point to the true top, and the gap of 4.4 eV is HSE06's by our DFT code. These values leave out spin–orbit coupling, which narrows the ground state's gap by 0.11 eV.", "As the Fermi level rises through the gap, the defect's charge goes from +2 to 0. (+2/0) lies 2.72 eV above the valence-band top and 1.67 eV below the conduction-band bottom. It takes more than one electron at once (negative U), and there the charge +1 lies 0.15 eV higher. No negative state was found to be stable in the gap.", "Counting from the valence-band top, the study from r²SCAN's energies, in the same gap, has (+2/0) at 2.70 eV.", "At a charge of +2, its 2 nearest Mg (at first 2.08 to 2.14 Å away) move about 0.25 Å outwards, and its 2 nearest Bi (at first 2.14 to 2.22 Å away) move by up to 0.5 Å outwards. At a charge of 0, its 2 nearest Mg (at first 2.08 to 2.14 Å away) move about 0.2 Å outwards, and its 2 nearest Bi (at first 2.14 to 2.22 Å away) move about 0.2 Å inwards.", "No run was made at a negative charge, since the search stops where PBEsol shows no level of the defect's own for more electrons, so such a state isn't ruled out.", "The remaining notes are on the crystal's structure and ground state.", "Learned potentials relaxed some other structures of this formula and put them higher, and DFT didn't calculate them, so one may still be lower.", "The ground state's band edges weren't searched for again with spin–orbit coupling, so its gap with that may be too wide.", "Without spin–orbit coupling, a wide gap in r²SCAN of an oxide of Bi is typically within about 10% of the measured edge of absorption."]}, "run_times": {"this_property": ["Our DFT code, r²SCAN single point (32 atoms, 24 k-points): 20 s on 4 vCPUs (AMD EPYC).", "Our DFT code, HSE06 single point with band energies (32 atoms, 12 k-points, bands at 5 k-points): 3.6 min on 16 vCPUs (AMD EPYC).", "Our DFT code, r²SCAN single point with band energies (32 atoms, 48 k-points, bands at 4 k-points): 12 s on 16 vCPUs (AMD EPYC).", "Our DFT code, r²SCAN DFPT Γ-point phonons, permittivity and Born charges with their ground state (32 atoms, 24 k-points, further k-points of its own for the field's response): 99 s on 16 vCPUs (AMD EPYC).", "pydefect, finite-size charge corrections, 10 runs: 2 to 3 s each on 4 vCPUs, summing to 27 s.", "Its runs, timed or not, include those on the perfect crystal, and the semilocal search for the defect's structures."]}}